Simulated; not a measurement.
{"formula": "Mg(XeF2)2(AsF6)2", "space_group": "Pbam", "property": "spin–orbit splittings at the band edges", "method": {"name": "r²SCAN with spin–orbit coupling", "program": "dft", "known_error": "In our tests on 11 semiconductors with no atom heavier than tellurium, r²SCAN's split-off energies were typically 5% under the measured ones (in Carrier and Wei, arXiv:cond-mat/0403409), while its gaps are usually too narrow, and its spin splittings have had only one test against measurement (Sakano et al., arXiv:1205.3005)."}, "notes": ["The bands, and so the gap, were made self-consistent with spin–orbit coupling, with no atom moved.", "The crystal has an inversion, which with time reversal keeps every level twofold, so no band's spins are split.", "Coordinates of k are in the reciprocal axes of the conventional cell.", "The remaining notes are on the crystal's structure and ground state.", "The gap of a halide in r²SCAN+rVV10 is typically 25 to 35% too narrow, by our tests.", "With spin–orbit coupling a gap in r²SCAN+rVV10 is usually too narrow, so it needn't be nearer the real one than the gap without."], "caution": "The crystal's structure or ground state is in some doubt; see the notes after the results.", "values": {"r²SCAN_gap_without_the_coupling_eV": 3.89, "r²SCAN_gap_with_the_coupling_eV": 3.73, "valence_top_at": "near k = (0, 0, 0.25)", "conduction_bottom_at": "Γ", "valence_spin_splitting_meV": 0, "valence_spin_splitting_coefficient_α_eV_Å": 0, "conduction_spin_splitting_meV": 0, "conduction_spin_splitting_coefficient_α_eV_Å": 0}, "structure": {"cell": {"a": 9.13, "b": 13.553, "c": 5.37}, "sites": [["Mg", "2a", 0, 0, 0], ["As", "4h", 0.2328, 0.075, 0.5], ["Xe", "4g", 0.1362, 0.3362, 0], ["F", "4g", -0.0419, 0.2569, 0], ["F", "4g", 0.1731, 0.9198, 0], ["F", "4h", 0.2421, 0.2013, 0.5], ["F", "4h", 0.2945, 0.4494, 0.5], ["F", "8i", 0.0909, 0.0851, 0.2694], ["F", "8i", 0.1388, 0.5657, 0.2681]], "relaxed_in": "r²SCAN+rVV10", "starting_structure": "a measured one from the Crystallography Open Database"}, "ground_state": {"method": "r²SCAN+rVV10", "program": "dft", "energy_above_hull_meV_per_atom": 0, "magnetic_order": "none"}, "notes_on_the_results": {"notes": ["Without the coupling, neither edge is a threefold level that lies clear of the other bands, so no split-off energy is given.", "The remaining notes are on the crystal's structure and ground state.", "The crystal's relaxation moved far from the starting structure.", "Its volume ends 8% smaller and its cell's b ends 11% shorter than in the measured structure from which it began. The calculation leaves out thermal and zero-point expansion.", "The ground state's band edges weren't searched for again with spin–orbit coupling, so its gap with that may be too wide."]}, "run_times": {"this_property": ["r²SCAN single point (42 atoms, 16 k-points): 25 s on 4 vCPUs (AMD EPYC).", "r²SCAN single point (42 atoms, 60 k-points): 18 s on 16 vCPUs (AMD EPYC).", "r²SCAN single point with band energies, 2 runs (42 atoms, 16 k-points): 13 s (bands at 21 k-points) and 27 s (bands at 47 k-points) on 16 vCPUs (AMD EPYC).", "r²SCAN+SOC single point with band energies (42 atoms, 16 k-points, with a search for the band edges over many further k-points): 22 s on 16 vCPUs (AMD EPYC).", "Together these used 23 vCPU-minutes."]}}